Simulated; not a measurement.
{"material": "amorphous Be₀.₉Hf₀.₁O₁.₁ on GaN", "family": "amorphous insulators on GaN and silicon carbide", "design": {"channel": "GaN", "host": "Be", "guest": "Hf", "share": 0.1, "nitrogen": 0}, "what": "one cell of amorphous Be₀.₉Hf₀.₁O₁.₁", "formula": "Be60Hf7O74", "method": "Quenched from the melt with the learned potential PET-MAD, which also gave the vibrations, and relaxed with its cell in r²SCAN (our DFT code). The gap with vibrations is from one snapshot, so its difference from the gap at rest is noisy. A gap is at Γ. It passes over one filled level for every 20 anions, and up to as many empty ones that are spread over fewer than ten atoms. The optical permittivity is from r²SCAN in VASP.", "check_against_measurements": {"summary": "Barriers for holes were compared with 18 photoemission values from three groups, mostly of simple oxides on GaN. A change of insulator within one group's values was 0.63 eV off, against 1.03 eV for predicting no change, but among the metal oxides alone it was hardly better than predicting no change. Barriers for electrons failed the same check (1.6 eV off, no better than no change), and oxynitrides, the interface's own dipole and the other properties are unchecked.", "properties": {"barrier for holes": {"bar": "missed, with an error in a change of 0.63 eV, where 0.5 was allowed and predicting no change gives 1.03", "least_change_taken_as_resolved": "0.65 eV"}}, "failed": {"barrier for electrons": "an error in a change of 1.63 eV, against a bar of 0.50 and 1.60 for predicting no change"}}, "known_limit": "Against 12 measured cases on GaN and SiC, ten of this method's conduction edges were within about 0.8 eV, as often high as low. MgO's was about 3 eV too low, and that of an oxide of Al and Ti 1.5 eV too high. So a change in the barrier for electrons between insulators was no better than predicting none.", "caveats": ["By our own rule, a cell is partly crystallised if its cations' strongest Bragg peak is over half a perfect crystal's. Glassy ones have 0.15 to 0.4 of it, and some lie between.", "The hybrid's gaps of these glasses can miss those of real films by about 2 eV either way. Silica's is 9.9 eV against a measured 8.9 (Afanas'ev and Stesmans, 2000), and MgO's barriers on GaN are 2.3 eV for holes and 0.1 for electrons, against a measured 1.2 and 2.8 (Supardan and colleagues, 2019)."], "quench_ps": 15.3, "partly_crystallised": false, "density_g_cm3": 3.732, "optical_permittivity_zz": 2.905, "gap_ev": {"r2scan": 4.876, "hse06": 6.065, "dielectric_dependent_pbe0": 7.759, "dielectric_dependent_pbe0_with_vibrations": 7.439}, "cations": {"Be": {"anions_around": 3.517, "median_bond_angstrom": 1.593}, "Hf": {"anions_around": 6.571, "median_bond_angstrom": 2.141}}, "largest_force_left_ev_angstrom": 0.021, "structure_from_learned_potential": {"lattice_angstrom": [[11.003, 0.0, 0.0], [0.0, 11.003, 0.0], [0.0, 0.0, 11.003]], "sites_fractional": [["O", 0.0622, 0.0389, 0.204], ["O", 0.0192, 0.1011, 0.602], ["O", 0.7555, 0.8197, 0.4119], ["Be", 0.1872, 0.9555, 0.2328], ["O", 0.3959, 0.4852, 0.0497], ["O", 0.8271, 0.7009, 0.6955], ["O", 0.0627, 0.278, 0.0565], ["O", 0.7514, 0.0816, 0.2013], ["O", 0.9195, 0.8581, 0.8587], ["O", 0.189, 0.2267, 0.2217], ["Be", 0.7893, 0.593, 0.8029], ["O", 0.2489, 0.3675, 0.7869], ["Be", 0.5445, 0.2397, 0.1948], ["Be", 0.1771, 0.3818, 0.4343], ["Be", 0.9551, 0.9588, 0.5776], ["Be", 0.4376, 0.128, 0.0012], ["Hf", 0.8934, 0.6469, 0.2074], ["Be", 0.3167, 0.7258, 0.8136], ["Hf", 0.8644, 0.3826, 0.4315], ["Be", 0.3811, 0.4404, 0.5367], ["Be", 0.6139, 0.9176, 0.9204], ["Be", 0.9476, 0.7371, 0.9317], ["Be", 0.1575, 0.6381, 0.6542], ["O", 0.0269, 0.8539, 0.6439], ["Be", 0.1558, 0.0839, 0.6693], ["Be", 0.7436, 0.8588, 0.1514], ["Be", 0.911, 0.8216, 0.7101], ["O", 0.4387, 0.3511, 0.4224], ["Be", 0.932, 0.2732, 0.0124], ["O", 0.9569, 0.6998, 0.3644], ["Be", 0.7926, 0.3453, 0.8106], ["Be", 0.1018, 0.1675, 0.1347], ["O", 0.64, 0.3445, 0.1931], ["O", 0.8846, 0.8639, 0.2095], ["O", 0.6137, 0.9757, 0.4606], ["O", 0.2153, 0.1305, 0.7885], ["Be", 0.5638, 0.3379, 0.4932], ["O", 0.8198, 0.6722, 0.936], ["O", 0.9182, 0.213, 0.347], ["Hf", 0.1276, 0.4114, 0.1927], ["O", 0.128, 0.957, 0.9449], ["Be", 0.5279, 0.0884, 0.7842], ["Be", 0.1659, 0.8569, 0.6462], ["O", 0.2882, 0.7808, 0.9398], ["O", 0.861, 0.4671, 0.7809], ["O", 0.5138, 0.523, 0.2655], ["O", 0.8443, 0.2716, 0.1254], ["O", 0.2377, 0.0203, 0.3503], ["O", 0.3983, 0.8764, 0.5078], ["O", 0.0493, 0.7353, 0.021], ["Be", 0.5207, 0.8197, 0.1269], ["Be", 0.2819, 0.5567, 0.0381], ["Be", 0.3948, 0.3465, 0.0571], ["Be", 0.6584, 0.7239, 0.4729], ["O", 0.3546, 0.0215, 0.9587], ["O", 0.7365, 0.9147, 0.0167], ["Be", 0.7679, 0.3779, 0.1706], ["Be", 0.6215, 0.87, 0.3534], ["Be", 0.4146, 0.7735, 0.4272], ["O", 0.5284, 0.1369, 0.3052], ["Be", 0.1777, 0.3723, 0.6659], ["Be", 0.71, 0.6545, 0.0261], ["Be", 0.7121, 0.8161, 0.693], ["O", 0.222, 0.8475, 0.1582], ["Hf", 0.0635, 0.1011, 0.3968], ["Be", 0.8354, 0.1831, 0.2378], ["O", 0.6732, 0.8345, 0.8226], ["O", 0.2429, 0.4184, 0.5539], ["O", 0.3771, 0.2493, 0.9623], ["Be", 0.1716, 0.8312, 0.0142], ["O", 0.677, 0.2985, 0.7438], ["Be", 0.9818, 0.4628, 0.7027], ["O", 0.5059, 0.0094, 0.6763], ["O", 0.6056, 0.9033, 0.215], ["O", 0.8015, 0.4874, 0.26], ["Be", 0.9646, 0.2286, 0.6258], ["Be", 0.4647, 0.1343, 0.6177], ["O", 0.6884, 0.5983, 0.5282], ["Be", 0.549, 0.6097, 0.8792], ["Be", 0.9457, 0.9766, 0.1478], ["O", 0.0385, 0.3368, 0.6612], ["O", 0.9215, 0.0433, 0.0219], ["O", 0.4511, 0.2115, 0.744], ["O", 0.8403, 0.2495, 0.9063], ["O", 0.3923, 0.5915, 0.5279], ["O", 0.1779, 0.2329, 0.4508], ["O", 0.8383, 0.2641, 0.5724], ["Be", 0.2722, 0.6277, 0.4582], ["Be", 0.9924, 0.9635, 0.9291], ["O", 0.2322, 0.7463, 0.7041], ["Be", 0.314, 0.2459, 0.8248], ["O", 0.5113, 0.86, 0.9972], ["O", 0.5063, 0.4174, 0.6229], ["Be", 0.1759, 0.4735, 0.8358], ["Be", 0.3132, 0.9874, 0.4956], ["O", 0.5465, 0.7435, 0.3795], ["O", 0.0966, 0.5434, 0.7376], ["Be", 0.7379, 0.925, 0.5095], ["Be", 0.7098, 0.2411, 0.6211], ["Be", 0.4931, 0.5717, 0.1108], ["Hf", 0.5358, 0.6058, 0.6447], ["Be", 0.8954, 0.8423, 0.3608], ["O", 0.6807, 0.384, 0.4218], ["O", 0.5587, 0.1337, 0.0887], ["Be", 0.2293, 0.0403, 0.8943], ["Be", 0.6056, 0.0527, 0.2101], ["O", 0.1439, 0.6388, 0.5119], ["O", 0.5922, 0.5914, 0.0098], ["Be", 0.7824, 0.8329, 0.9057], ["Be", 0.5178, 0.9097, 0.5788], ["Be", 0.813, 0.6092, 0.5879], ["O", 0.5946, 0.2025, 0.5463], ["O", 0.3242, 0.7001, 0.3461], ["O", 0.441, 0.7078, 0.1602], ["O", 0.9205, 0.5311, 0.5378], ["Hf", 0.7432, 0.1135, 0.0092], ["O", 0.9949, 0.5265, 0.121], ["Be", 0.4106, 0.4205, 0.2932], ["O", 0.2129, 0.9808, 0.5954], ["Be", 0.5405, 0.3192, 0.7199], ["O", 0.8115, 0.9226, 0.6292], ["Be", 0.284, 0.7226, 0.2051], ["O", 0.2651, 0.4264, 0.3169], ["O", 0.6196, 0.063, 0.8829], ["O", 0.9584, 0.9525, 0.4309], ["O", 0.733, 0.7096, 0.151], ["O", 0.4365, 0.6485, 0.7998], ["Be", 0.3803, 0.8838, 0.9673], ["O", 0.2108, 0.6039, 0.1535], ["O", 0.6016, 0.788, 0.6028], ["Be", 0.6376, 0.4458, 0.2964], ["O", 0.6475, 0.5699, 0.7865], ["Be", 0.0987, 0.6065, 0.0523], ["Be", 0.5501, 0.1038, 0.4426], ["O", 0.0425, 0.4242, 0.356], ["O", 0.4146, 0.3036, 0.1943], ["Be", 0.017, 0.6164, 0.4639], ["Be", 0.4699, 0.6568, 0.2917], ["O", 0.3982, 0.1104, 0.4937], ["O", 0.1719, 0.5188, 0.964], ["Hf", 0.3328, 0.2063, 0.3442]]}, "structure_after_r2scan": {"lattice_angstrom": [[10.908, -0.143, -0.061], [-0.143, 10.801, 0.167], [-0.061, 0.167, 11.237]], "sites_fractional": [["O", 0.0603, 0.0326, 0.2037], ["O", 0.0231, 0.1028, 0.595], ["O", 0.7568, 0.8149, 0.4163], ["Be", 0.181, 0.9485, 0.241], ["O", 0.3864, 0.4871, 0.0511], ["O", 0.8262, 0.7032, 0.7037], ["O", 0.07, 0.2771, 0.0564], ["O", 0.7556, 0.081, 0.1959], ["O", 0.9198, 0.8621, 0.8623], ["O", 0.1711, 0.2204, 0.2394], ["Be", 0.7883, 0.5919, 0.8075], ["O", 0.2536, 0.3757, 0.7723], ["Be", 0.5453, 0.2386, 0.1916], ["Be", 0.1795, 0.3812, 0.4268], ["Be", 0.9584, 0.9611, 0.5749], ["Be", 0.4449, 0.1298, 0.9913], ["Hf", 0.9068, 0.6564, 0.1988], ["Be", 0.3135, 0.7228, 0.8276], ["Hf", 0.8671, 0.3885, 0.4291], ["Be", 0.3899, 0.4453, 0.5307], ["Be", 0.6117, 0.9162, 0.9219], ["Be", 0.9432, 0.7389, 0.9365], ["Be", 0.1562, 0.6543, 0.6568], ["O", 0.0285, 0.8579, 0.65], ["Be", 0.1601, 0.09, 0.6634], ["Be", 0.7418, 0.8546, 0.1517], ["Be", 0.9115, 0.8266, 0.7154], ["O", 0.4404, 0.3547, 0.4213], ["Be", 0.9363, 0.279, 0.0112], ["O", 0.9617, 0.7022, 0.3589], ["Be", 0.794, 0.3454, 0.8044], ["Be", 0.0999, 0.1631, 0.137], ["O", 0.6452, 0.3447, 0.1945], ["O", 0.8804, 0.8653, 0.2116], ["O", 0.6157, 0.9726, 0.457], ["O", 0.2105, 0.1321, 0.7868], ["Be", 0.5674, 0.3395, 0.4888], ["O", 0.8169, 0.6679, 0.9376], ["O", 0.9158, 0.2176, 0.343], ["Hf", 0.1228, 0.4095, 0.1958], ["O", 0.1297, 0.9571, 0.9545], ["Be", 0.5227, 0.0812, 0.7804], ["Be", 0.1694, 0.8642, 0.653], ["O", 0.2842, 0.7731, 0.954], ["O", 0.862, 0.4707, 0.7677], ["O", 0.5161, 0.5213, 0.2609], ["O", 0.8482, 0.2792, 0.121], ["O", 0.2356, 0.0164, 0.3527], ["O", 0.3955, 0.8649, 0.5047], ["O", 0.0358, 0.7348, 0.0369], ["Be", 0.5172, 0.8187, 0.1308], ["Be", 0.2776, 0.5672, 0.031], ["Be", 0.3911, 0.346, 0.0534], ["Be", 0.6589, 0.7153, 0.4779], ["O", 0.3592, 0.0202, 0.9482], ["O", 0.7357, 0.9125, 0.0162], ["Be", 0.7742, 0.3842, 0.1691], ["Be", 0.6186, 0.863, 0.3551], ["Be", 0.4104, 0.7408, 0.4507], ["O", 0.5325, 0.1341, 0.3016], ["Be", 0.1745, 0.4049, 0.6552], ["Be", 0.7105, 0.6486, 0.0301], ["Be", 0.7113, 0.8238, 0.695], ["O", 0.2172, 0.8408, 0.1691], ["Hf", 0.0648, 0.1076, 0.3917], ["Be", 0.835, 0.1893, 0.2335], ["O", 0.6715, 0.8387, 0.8227], ["O", 0.2437, 0.4486, 0.533], ["O", 0.3812, 0.2535, 0.9542], ["Be", 0.1699, 0.8311, 0.0281], ["O", 0.6804, 0.2935, 0.7355], ["Be", 0.9787, 0.4681, 0.682], ["O", 0.5093, 0.0039, 0.6722], ["O", 0.6071, 0.8981, 0.2163], ["O", 0.8092, 0.4898, 0.261], ["Be", 0.9676, 0.2292, 0.6154], ["Be", 0.4681, 0.1299, 0.6112], ["O", 0.6883, 0.5926, 0.5453], ["Be", 0.5434, 0.6002, 0.8893], ["Be", 0.9398, 0.9802, 0.148], ["O", 0.0404, 0.3444, 0.6391], ["O", 0.9228, 0.0477, 0.0215], ["O", 0.4489, 0.2059, 0.7363], ["O", 0.8411, 0.2556, 0.9064], ["O", 0.3984, 0.6099, 0.5396], ["O", 0.1879, 0.234, 0.4586], ["O", 0.8386, 0.2612, 0.5653], ["Be", 0.2621, 0.6038, 0.4733], ["Be", 0.9938, 0.9685, 0.9339], ["O", 0.2312, 0.7545, 0.7202], ["Be", 0.3134, 0.2491, 0.8152], ["O", 0.5106, 0.8566, 0.0015], ["O", 0.5045, 0.4178, 0.6205], ["Be", 0.1804, 0.4768, 0.8293], ["Be", 0.3137, 0.9789, 0.493], ["O", 0.5459, 0.7334, 0.3858], ["O", 0.1053, 0.5376, 0.7214], ["Be", 0.7402, 0.9228, 0.5074], ["Be", 0.7118, 0.2361, 0.6167], ["Be", 0.4873, 0.5721, 0.1161], ["Hf", 0.538, 0.6061, 0.6604], ["Be", 0.8944, 0.8414, 0.3611], ["O", 0.682, 0.3907, 0.4191], ["O", 0.5601, 0.1348, 0.0871], ["Be", 0.2291, 0.0409, 0.8929], ["Be", 0.6087, 0.051, 0.2099], ["O", 0.1433, 0.6635, 0.5195], ["O", 0.5868, 0.5919, 0.0177], ["Be", 0.7802, 0.8351, 0.9062], ["Be", 0.5148, 0.9041, 0.5755], ["Be", 0.8143, 0.6062, 0.6017], ["O", 0.5951, 0.2025, 0.5419], ["O", 0.3204, 0.6732, 0.3513], ["O", 0.4341, 0.7071, 0.1673], ["O", 0.9234, 0.5393, 0.5412], ["Hf", 0.7422, 0.1157, 0.0074], ["O", 0.9892, 0.5172, 0.1147], ["Be", 0.4122, 0.4181, 0.2878], ["O", 0.2208, 0.986, 0.5975], ["Be", 0.5425, 0.3148, 0.7132], ["O", 0.812, 0.9267, 0.6276], ["Be", 0.2802, 0.712, 0.2144], ["O", 0.2684, 0.4154, 0.3089], ["O", 0.6124, 0.0648, 0.8843], ["O", 0.9599, 0.9527, 0.431], ["O", 0.7384, 0.7038, 0.1502], ["O", 0.4331, 0.6459, 0.8106], ["Be", 0.3798, 0.8811, 0.9701], ["O", 0.2036, 0.5958, 0.149], ["O", 0.6024, 0.7861, 0.606], ["Be", 0.6426, 0.4475, 0.2923], ["O", 0.6441, 0.5589, 0.8022], ["Be", 0.0919, 0.6003, 0.0461], ["Be", 0.5521, 0.1007, 0.4378], ["O", 0.0474, 0.428, 0.3587], ["O", 0.4127, 0.2981, 0.1896], ["Be", 0.0176, 0.6328, 0.4686], ["Be", 0.4649, 0.6527, 0.297], ["O", 0.4035, 0.1045, 0.4879], ["O", 0.169, 0.5363, 0.9476], ["Hf", 0.3335, 0.2039, 0.344]]}, "run_times": ["r²SCAN and HSE06 on the channel's crystal in our DFT code (4 atoms): 11 s on 16 vCPUs (Intel Xeon).", "melt, quench and vibrations of the glass with PET-MAD, 6 runs (141 atoms): 4,063 to 6,472 s each on 4 vCPUs (AMD EPYC).", "r²SCAN relaxation of the glass in our DFT code, 6 runs (141 atoms): 141 to 442 s each on 16 vCPUs (AMD EPYC, Intel Xeon).", "levels of the glass in our DFT code, once with HSE06 and twice with dielectric-dependent PBE0, 6 runs (141 atoms): 190 to 374 s each on 16 vCPUs (AMD EPYC).", "melt and quench of the insulator on the channel with PET-MAD, 10 runs (324 atoms): 1,219 to 5,759 s each on 16 vCPUs (AMD EPYC, Intel Xeon).", "r²SCAN relaxation of the stack in our DFT code, 10 runs (414 atoms): 370 to 693 s each on 16 vCPUs (AMD EPYC, Intel Xeon)."]}